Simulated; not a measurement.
{"formula": "RaAl4", "space_group": "I4/mmm", "property": "optical response and colour of a metal", "method": {"name": "r²SCAN", "program": "dft", "known_error": "In our tests on 21 metals, its reflectance near 633 nm missed the measured one by 4 percentage points in the median, but by 19 to 28 in copper, TiN and AuAl₂, and in an earlier test by 38 in VN."}, "notes": ["The spectrum is that of independent particles, without local fields or spin–orbit coupling. The free electrons' damping isn't calculated, but taken as 0.1 eV. The transitions between bands are smeared by 0.1 eV, and their lifetimes, which would smooth peaks and dips, are left out.", "A reflectance is a flat surface's at normal incidence, and the colour is that of its mirror reflection in daylight. They and ε are means over polarisations. The film is free-standing and has that mean ε, and the sunlight is AM1.5G. The sphere is far smaller than the wavelength, and a value for a range is a mean over photon energy.", "The lowest plasmon is taken as the first energy at which ε₁ rises through zero with an ε₂ under 2, or under 5 if that zero is sharp. The strongest peak of energy loss can lie far higher. Over 8 eV ε₁ often grazes zero, so the plasmon can be many eV wide, and another zero could have counted. Its energy hasn't been tested against measurement.", "The remaining notes are on the crystal's structure and ground state.", "Nearly all the compounds of Ra from which the hull is built are copies of like elements' compounds, so a missing competing phase is likelier than usual."], "values": {"unscreened_plasma_energy_of_free_electrons_eV": 3.83, "least_unscreened_plasma_energy_over_polarisations_eV": 2.05, "polarisation_of_plasmon_and_onset": "across c", "lowest_plasmon_eV": 11.35, "interband_onset_eV": null, "reflectance_percent": {"450 nm": 65, "550 nm": 63, "633 nm": 59, "650 nm": 59}, "permittivity_at_633_nm": {"ε1": 6.7, "ε2": 34}, "interband_ε2": {"0.5 eV": 27, "0.75 eV": 25, "1 eV": 19, "1.25 eV": 20, "1.5 eV": 23, "2 eV": 34, "3 eV": 18, "5 eV": 3.8}, "colour_CIELAB": {"L*": 83, "a*": -2, "b*": -3, "C*": 3}, "sunlight_absorbed_by_an_opaque_piece_percent": 40, "daylight_through_a_10_nm_film_percent": 12, "width_of_hyperbolic_range_eV": 0.15, "absorption_of_a_small_sphere_in_water_um2_per_um3": {"400 to 700 nm": 9.2, "700 to 1350 nm": 4.4}, "mean_interband_ε2_from_800_to_2500_nm": 22}, "structure": {"cell": {"a": 4.644, "c": 11.445}, "sites": [["Ra", "2a", 0, 0, 0], ["Al", "4d", 0, 0.5, 0.25], ["Al", "4e", 0, 0, 0.3785]], "relaxed_in": "r²SCAN", "starting_structure": "a guess, made by putting other elements into another crystal's structure, with its cell estimated from like compounds, by learned potentials and a fit to DFT's volumes"}, "ground_state": {"method": "r²SCAN", "program": "dft", "energy_above_hull_meV_per_atom": 0, "magnetic_order": "none"}, "notes_on_the_results": {"notes": ["The free electrons' plasma energy is 3.83 eV (4.5 across c and 2.1 along c). The plasmon is given for light polarised across c, where the crystal conducts best. That polarisation's ε₁ first rises through zero at 1.17 eV, but with an ε₂ of 20 that is too damped to count as a plasmon. The lowest zero that is sharp, or has little loss, is the plasmon at 11.35 eV.", "Up to 8 eV, the mean ε₂ of the transitions between bands has a local peak of 34 at 2.1 eV. For light polarised across c, the ε₂ of the transitions between bands is already over 1 at 0.3 eV, the lowest energy that is looked at, so no onset is given. A clear window, in which it stays under 1 just above the plasmon, is looked for only where the plasmon lies under 5 eV.", "The absorption of a small sphere of it in water has no strong, clear peak between 0.5 and 5 eV, but rises to 111 μm² per μm³ by 5 eV. The sphere's plasmon needs ε₁ near −3.5 and a small ε₂.", "From 0.47 eV to 0.62 eV the crystal is hyperbolic: ε₁ is negative for one polarisation and positive for another, and in both larger in size than ε₂. The loss matters least at 0.52 eV, where ε is −64 + 46i across c and 21 + 18i along c. Its lower end is set by the positive ε₁, and just beyond it ε is 16 + 17i along c. Its upper end is set by the negative ε₁, and just beyond it ε is −39 + 40i across c."]}, "run_times": {"this_property": ["r²SCAN single point with independent-particle optics (5 atoms, 512 k-points, 40 empty bands, k·p interpolation between the k-points): 3.9 min on 4 vCPUs (Intel Xeon)."]}}